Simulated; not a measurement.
{"formula": "HoMn2Ge2", "space_group": "I4/mmm", "property": "orbital make-up of the electronic states", "method": {"name": "r²SCAN, with Löwdin's projections of the states", "program": "our DFT code", "known_error": "In our tests on 61 crystals, our DFT code and VASP agreed within 0.05 eV on a centre and 1 point on a share nine times in ten, but another choice of orbitals often changes a share by 10 to 60% of itself, and typically moves a centre by 0.1 eV, or by 0.3 for an early metal's d and 0.7 for a metal's p."}, "notes": ["Our DFT code projects the states on free atoms' orbitals, made orthogonal by Löwdin's method, and our own script averages over energy, so counts and shares are approximate.", "A shell's centre is the mean energy of the middle 80% of its filled states, over all its element's atoms, and its marks are the means around their 10% and 90% points. Its count includes its share of the bonds, so a formally empty shell has one too.", "Energies are from the Fermi level, and states are counted down to −12 eV, or −17 for Ho 5d, Ge 4s and Ge 4p. A shell may have gaps between its marks, so its centre is a mean and needn't be a level. Weight in a distant band can pull a mark far out, and the centre too.", "Densities of states are of both spins, and are converged to about 5%, except beside narrow peaks and in dips. Those at the Fermi level are averaged over about 0.1 eV, so beside a steep edge they take in its tail.", "The rest of the states lies in shells that aren't named, such as most elements' outer s, or in no orbital, as between the atoms. Most metals' empty p shells aren't projected on, so their neighbours' counts and shares take in part of that weight.", "The d shell of Ho is wide enough to take in part of the neighbours' states, so its weight in the filled states and at the Fermi level can be too high.", "The remaining notes are on the crystal's structure and ground state.", "Ho is calculated as trivalent, with its 4f electrons held in the core, so their moment and levels are left out. Its PAW file is pslibrary's, regenerated with an added f projector that was set by agreement with VASP.", "r²SCAN can give a metal moments that are too large, or that the real one lacks, and can choose the wrong order.", "r²SCAN's large moments on Mn made several metals' volumes over 5% too large in our tests."], "caution": "The crystal's structure or ground state is in some doubt; see the notes after the results.", "structure": {"cell": {"a": 4.055, "c": 10.857}, "sites": [["Ho", "2a", 0, 0, 0], ["Mn", "4d", 0, 0.5, 0.25], ["Ge", "4e", 0, 0, 0.3849]], "relaxed_in": "r²SCAN", "starting_structure": "a calculated one from the Materials Project"}, "values": {"filled_shells": {"Ho 5d": {"electrons_per_atom": 2.2, "centre_eV": -2.89, "lower_mark_eV": -8.4, "upper_mark_eV": -0.4}, "Mn 3d": {"electrons_per_atom": 5.6, "centre_eV": -3.1, "lower_mark_eV": -4.5, "upper_mark_eV": -1.0}, "Ge 4s": {"electrons_per_atom": 1.4, "centre_eV": -9.44, "lower_mark_eV": -11.1, "upper_mark_eV": -4.8}, "Ge 4p": {"electrons_per_atom": 3.3, "centre_eV": -3.43, "lower_mark_eV": -6.2, "upper_mark_eV": -1.2}}, "states_at_the_fermi_level_per_eV_per_atom": 0.5, "mean_states_per_eV_per_atom_in_ranges_from_the_fermi_level": {"−1.5 to 0 eV": 0.45, "−0.3 to 0 eV": 0.51, "0 to 0.3 eV": 0.44, "0 to 1.5 eV": 0.68}, "shares_at_the_fermi_level_percent": {"Mn 3d": 49, "Ho 5d": 25, "Ge 4p": 14, "Ge 4s": 2, "the rest": 9}, "states_at_the_fermi_level_per_eV_per_atom_of_its_element": {"Ho 5d": 0.64, "Mn 3d": 0.62, "Ge 4s": 0.029, "Ge 4p": 0.18}}, "ground_state": {"method": "r²SCAN", "program": "our DFT code", "energy_above_hull_meV_per_atom": 0, "magnetic_order_without_4f_moments": "antiferromagnetic"}, "notes_on_the_results": {"notes": ["Within 1.5 eV of the Fermi level the density of states, per eV and atom and averaged over about 0.1 eV, is highest (1.27) at the upper end of that range. Within 1.5 eV of the Fermi level it is lowest (0.35) at +0.10 eV.", "The remaining notes are on the crystal's structure and ground state.", "In its magnetic order, a distortion shifts atoms by up to 0.03 Å, which is averaged out in the structure that is given."]}, "run_times": {"this_property": ["Our DFT code, r²SCAN single point with density of states (20 atoms, 243 k-points, 768-point k-mesh for the density of states, spin-polarised): 53 s on 16 vCPUs (AMD EPYC)."]}}